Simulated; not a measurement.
{"formula": "Ca2Au3Al4Sn", "space_group": "P-4m2", "property": "orbital make-up of the electronic states", "method": {"name": "r²SCAN, with Löwdin's projections of the states", "program": "our DFT code", "known_error": "In our tests on 61 crystals, our DFT code and VASP agreed within 0.05 eV on a centre and 1 point on a share nine times in ten, but another choice of orbitals often changes a share by 10 to 60% of itself, and typically moves a centre by 0.1 eV, or by 0.3 for an early metal's d and 0.7 for a metal's p."}, "notes": ["Our DFT code projects the states on free atoms' orbitals, made orthogonal by Löwdin's method, and our own script averages over energy, so counts and shares are approximate.", "A shell's centre is the mean energy of the middle 80% of its filled states, over all its element's atoms, and its marks are the means around their 10% and 90% points. Its count includes its share of the bonds, so a formally empty shell has one too.", "Energies are from the Fermi level, and states are counted down to −12 eV, or −17 for Al 3p, Sn 5s and Sn 5p. A shell may have gaps between its marks, so its centre is a mean and needn't be a level. Weight in a distant band can pull a mark far out, and the centre too.", "Densities of states are of both spins, and are converged to about 5%, except beside narrow peaks and in dips. Those at the Fermi level are averaged over about 0.1 eV, so beside a steep edge they take in its tail.", "The rest of the states lies in shells that aren't named, such as most elements' outer s, or in no orbital, as between the atoms. Most metals' empty p shells aren't projected on, so their neighbours' counts and shares take in part of that weight.", "The empty d shell of Ca is projected on for the shares, and not for the counts.", "The d shell of Ca is wide enough to take in part of the neighbours' states, so its weight at the Fermi level can be too high.", "These states are calculated without spin–orbit coupling, which would split Au 5d and Sn 5p."], "structure": {"cell": {"a": 4.359, "c": 10.977}, "sites": [["Ca", "2g", 0, 0.5, 0.2582], ["Au", "1a", 0, 0, 0], ["Au", "2g", 0, 0.5, 0.6269], ["Al", "1c", 0.5, 0.5, 0.5], ["Al", "1d", 0, 0, 0.5], ["Al", "2g", 0, 0.5, 0.8516], ["Sn", "1b", 0.5, 0.5, 0]], "relaxed_in": "r²SCAN", "starting_structure": "a calculated one from the Alexandria database"}, "values": {"filled_shells": {"Au 5d": {"electrons_per_atom": 9.6, "centre_eV": -5.52, "lower_mark_eV": -6.5, "upper_mark_eV": -4.2}, "Al 3p": {"electrons_per_atom": 2.5, "centre_eV": -3.21, "lower_mark_eV": -7.4, "upper_mark_eV": -0.4}, "Sn 5s": {"electrons_per_atom": 1.3, "centre_eV": -7.98, "lower_mark_eV": -10.3, "upper_mark_eV": -2.4}, "Sn 5p": {"electrons_per_atom": 3.0, "centre_eV": -3.76, "lower_mark_eV": -7.3, "upper_mark_eV": -1.0}}, "states_at_the_fermi_level_per_eV_per_atom": 0.38, "mean_states_per_eV_per_atom_in_ranges_from_the_fermi_level": {"−1.5 to 0 eV": 0.4, "−0.3 to 0 eV": 0.4, "0 to 0.3 eV": 0.36, "0 to 1.5 eV": 0.29}, "shares_at_the_fermi_level_percent": {"Al 3p": 45, "Ca 3d": 20, "Sn 5p": 6, "Au 5d": 6, "Sn 5s": 1, "the rest": 21}, "states_at_the_fermi_level_per_eV_per_atom_of_its_element": {"Ca 3d": 0.39, "Au 5d": 0.082, "Al 3p": 0.43, "Sn 5s": 0.05, "Sn 5p": 0.25}}, "ground_state": {"method": "r²SCAN", "program": "our DFT code", "energy_above_hull_meV_per_atom": 58, "magnetic_order": "none"}, "notes_on_the_results": {"notes": ["Within 1.5 eV of the Fermi level the density of states, per eV and atom and averaged over about 0.1 eV, is highest (0.46) at −0.75 eV. Within 1.5 eV of the Fermi level it is lowest (0.20) at the upper end of that range."]}, "run_times": {"this_property": ["Our DFT code, r²SCAN single point with density of states, 2 runs (10 atoms, 256 k-points, 1,350-point k-mesh for the density of states): 23 to 24 s each on 16 vCPUs (AMD EPYC).", "Of these, the runs added for the analysis of the shells (methods run: r²SCAN) used 6.1 vCPU-minutes.", "Of these, the runs added for the analysis of the Fermi level (methods run: r²SCAN) used 6.4 vCPU-minutes.", "A calculation may also rest on runs that weren't added for it."]}}